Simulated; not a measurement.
{"material": "HfO2 with Ti on 12.5% of the cation sites, as a (001) film at +2% biaxial strain", "wanted": "its permittivity, stiffness and piezoelectric constants", "series": ["HfO2 with n Ti on cation sites, in a cell of 32 formula units, as a (001) film at +2% strain: the number n changes", "Fluorite oxides with 4 Ti on cation sites, in a cell of 32 formula units, as a (001) film at +2% strain: the host changes", "HfO2 with 4 X on cation sites, in a cell of 32 formula units, as a (001) film at +2% strain: the element X changes", "HfO2 with 4 Ti on cation sites, in a cell of 32 formula units, as a (001) film: the strain changes"], "method": "Plane-wave PAW DFT in our DFT code, at 0 K, in a neutral periodic cell of 32 formula units, Hf28Ti4O64, with a smooth cutoff centred at 570 eV (510 in HSE06). Structures were searched with the learned potential PET-MAD, and relaxed on the forces of r²SCAN+rVV10. The cations are in one fixed quasi-random arrangement. The search for the tetragonal phase leans against forms in which Hf and Zr lose their eighth bond, so such a form can lie lower. The film is a bulk cell with no surfaces, whose plane is held at this strain from the same composition's stress-free polar phase (positive is tensile). It can stretch and shear out of that plane. The other phases are clamped to that plane, each in the lowest of the orientations that fit it best. One that wasn't found may last in an orientation that fits less well. Values in r²SCAN, PBEsol and LDA are each relaxed again in that functional, on its own lattice. Gaps are between the last filled and the first empty level on four k-points that include Γ, after a search for lower electronic states, and HSE06's are on the r²SCAN+rVV10 structures. Optical permittivities and Born charges are by perturbation theory, on k-points that our DFT code refines. The ions' harmonic response, the stiffness and the Berry phases are by finite differences on the k-point (¼, ¼, ¼).", "definitions": "Permittivities are relative and at fixed strain, stiffnesses are at fixed field, and piezoelectric constants are the proper ones. All are those of one domain, with no part from moving walls, hopping defects or a change of phase. Axes 1, 2 and 3 are x, y and z, which lie along or near each cell's a, b and c. In the polar phase a is the long axis, and c points along the polarisation as counted from the fluorite structure. The tetragonal phase has a cell like the fluorite's, and its fourfold axis is that of its largest shift, which is usually a. d33f is along the normal of the film, with the plane across it clamped. A mean is a third of the trace. Stiffnesses are the slopes of the stress in the strained state, and C13 is that of σ3. The effective polar frequency is that at which one vibration with all the Born charges' strength would give the ions' part of the permittivity. The shifts are means along axis 3, for a field or a strain along it, and linearity is tested only there. Coordinations are Hoppe's effective ones.", "known_errors": ["Mean errors of r²SCAN+rVV10 against measurements at room temperature, with marks that were set beforehand: monoclinic and polar fluorites' static permittivity, 17% on 4 values (mark 25%); bulk yttria-stabilised zirconia's static permittivity, 21% on 4 values (mark 20%) and 44% on 1 change with doping, which misses; doped tetragonal and cubic films' static permittivity, 41% on 6 values (mark 25%), which misses; yttria-stabilised zirconia's optical permittivity, 9% on 1 value (mark 10%).", "For HfO2 and its alloys alone, the sizes were off by these amounts: static permittivity −31 to +145% (8 values).", "For ZrO2 and its alloys alone, the sizes were off by these amounts: static permittivity −11 to +27% (6 values); optical permittivity +9% (1 value).", "Laboratories differ by up to about half on these permittivities. Stiffnesses, piezoelectric constants, strained films and uncompensated vacancies weren't checked against measurements.", "Against denser k-meshes, in one or two doped cells, the semilocal permittivities, stiffnesses and e33 moved by 0.2% at most, and the shears' e by under 2%, but the one k-point splits tetragonal HfO2's two equal principal values by up to 6%.", "In 16 polar cells VASP, along our DFT code's patterns of shifts, differed on average by 2.9% in the ions' part of ε33, 3.7% in e33 and 0.6% in C33.", "In 3 doped hafnias, the standard deviation between two or three quasi-random arrangements was 0 to 2% in the monoclinic phase's mean static permittivity, 1 to 5% in the polar one's, 18 to 39% in the tetragonal one's and 7 to 43% in e33.", "In 5 doped zirconias, the standard deviation between two or three quasi-random arrangements was 0 to 1% in the monoclinic phase's mean static permittivity, 1 to 10% in the polar one's, 2 to 7% in the tetragonal one's and 3 to 32% in e33."], "doubts": ["Some of these results are doubtful; see the notes after them."], "phases": {"polar orthorhombic (Pca2₁)": {"mean_static_permittivity": {"r²SCAN+rVV10": 31.2, "PBEsol": 33.1, "LDA": 28.5}, "static_permittivity_normal_to_the_film": {"r²SCAN+rVV10": 33.7, "PBEsol": 34.2, "LDA": 29.1}, "static_permittivity_11_22_33": {"r²SCAN+rVV10": [22.8, 37.2, 33.7], "PBEsol": [25.1, 40.2, 34.2], "LDA": [23.2, 33.3, 29.1]}, "mean_optical_permittivity": {"r²SCAN+rVV10": 4.94, "PBEsol": 5.39, "LDA": 5.44}, "e33_C_per_m2": {"r²SCAN+rVV10": -3.13, "PBEsol": -2.82, "LDA": -2.75}, "e31_C_per_m2": {"r²SCAN+rVV10": -5.89, "PBEsol": -5.44, "LDA": -4.33}, "e32_C_per_m2": {"r²SCAN+rVV10": -3.28, "PBEsol": -3.07, "LDA": -2.71}, "e15_C_per_m2": {"r²SCAN+rVV10": -0.87, "PBEsol": -0.86, "LDA": -0.7}, "e24_C_per_m2": {"r²SCAN+rVV10": 0.3, "PBEsol": 0.39, "LDA": 0.45}, "d33f_pm_per_V": {"r²SCAN+rVV10": -9.0, "PBEsol": -8.41, "LDA": -8.31}, "C11_C22_C33_GPa": {"r²SCAN+rVV10": [103, 346, 349], "PBEsol": [118, 331, 337], "LDA": [202, 357, 348]}, "C23_C13_C12_GPa": {"r²SCAN+rVV10": [89, 11, 6], "PBEsol": [91, 25, 15], "LDA": [97, 46, 45]}, "C44_C55_C66_GPa": {"r²SCAN+rVV10": [84, 42, 99], "PBEsol": [78, 38, 93], "LDA": [83, 63, 110]}, "gap_eV": {"r²SCAN+rVV10": 3.35, "PBEsol": 2.97, "LDA": 2.94, "HSE06": 4.64}, "lattice_constants_A": {"r²SCAN+rVV10": [5.316, 5.077, 4.978], "PBEsol": [5.312, 5.077, 4.973], "LDA": [5.259, 5.036, 4.918]}, "no_value": {"r²SCAN": "It distorted past our own limits for counting it as that phase, or changed its variant. It ended 0.33 Å rms from the pure polar phase, with 8 atoms over 0.7 Å from its sites, and 41% of the way to the monoclinic phase."}, "what_explains_them_in_r²SCAN+rVV10": {"angles_deg": [90.6, 89.6, 90.0], "volume_per_cation_site_A3": 33.59, "density_g_per_cm3": 9.599, "by_element": {"Ti": {"coordination": 5.6, "bond_A": 1.989, "bader_charge_e": 2.36, "mean_born_charge_e": 5.32, "shift_against_O_pm_per_MV_per_cm": 1.79, "shift_against_O_pm_per_percent_of_strain": -2.65}, "Hf": {"coordination": 6.5, "bond_A": 2.13, "bader_charge_e": 2.73, "mean_born_charge_e": 5.26, "shift_against_O_pm_per_MV_per_cm": 1.1, "shift_against_O_pm_per_percent_of_strain": -1.79}, "O": {"coordination": 3.2, "bond_A": 2.109, "bader_charge_e": -1.34, "mean_born_charge_e": -2.63}}, "mean_stress_in_the_plane_GPa": 6.7, "anions'_mean_polar_shift_A": 0.228, "effective_polar_frequency_per_cm": 254, "ions'_part_of_the_permittivity_33": {"linear": 28.8, "between fields of ±1 MV/cm": 29.0}, "with_the_ions_clamped": {"e33_C_per_m2": 0.56, "C33_GPa": 441}, "ions'_part_of_e33_C_per_m2": {"linear": -3.7, "between strains of ±0.5%": -3.73}}}, "tetragonal (P4₂/nmc)": {"orientation": "It has its fourfold axis in the film's plane.", "mean_static_permittivity": {"r²SCAN+rVV10": 33.5, "r²SCAN": 29.3, "PBEsol": 31.8, "LDA": 32.0}, "static_permittivity_normal_to_the_film": {"r²SCAN+rVV10": 38.1, "r²SCAN": 32.3, "PBEsol": 33.5, "LDA": 37.3}, "static_permittivity's_principal_values": {"r²SCAN+rVV10": [18.4, 37.8, 44.4], "r²SCAN": [17.9, 29.9, 40.1], "PBEsol": [18.8, 33.4, 43.1], "LDA": [19.3, 37.3, 39.3]}, "mean_optical_permittivity": {"r²SCAN+rVV10": 4.84, "r²SCAN": 4.78, "PBEsol": 5.22, "LDA": 5.3}, "gap_eV": {"r²SCAN+rVV10": 3.72, "r²SCAN": 3.71, "PBEsol": 3.29, "LDA": 3.29, "HSE06": 5.03}, "lattice_constants_A": {"r²SCAN+rVV10": [5.316, 5.077, 4.994], "r²SCAN": [5.343, 5.09, 5.018], "PBEsol": [5.312, 5.077, 5.007], "LDA": [5.259, 5.036, 4.95]}, "share_of_Hf_and_Zr_with_eight_bonds_of_those_that_vacancies_allow": {"r²SCAN+rVV10": 0.32, "r²SCAN": 0.14, "PBEsol": 0.18, "LDA": 0.36}, "what_explains_them_in_r²SCAN+rVV10": {"angles_deg": [91.2, 87.1, 90.0], "volume_per_cation_site_A3": 33.65, "density_g_per_cm3": 9.581, "by_element": {"Ti": {"coordination": 4.7, "bond_A": 1.909, "bader_charge_e": 2.34, "mean_born_charge_e": 5.15, "shift_against_O_pm_per_MV_per_cm": 1.37}, "Hf": {"coordination": 6.3, "bond_A": 2.118, "bader_charge_e": 2.73, "mean_born_charge_e": 5.24, "shift_against_O_pm_per_MV_per_cm": 1.39}, "O": {"coordination": 3.0, "bond_A": 2.088, "bader_charge_e": -1.34, "mean_born_charge_e": -2.62}}, "mean_stress_in_the_plane_GPa": 3.1, "anions'_mean_tetragonal_shift_along_a_b_c_A": [0.38, 0.0, 0.02], "effective_polar_frequency_per_cm": 242, "ions'_part_of_the_permittivity_33": {"linear": 33.1, "between fields of ±1 MV/cm": 33.5}}}, "monoclinic (P2₁/c)": {"orientation": "It has its long axis (when stress-free) in the film's plane and its twofold axis in the film's plane.", "mean_static_permittivity": {"r²SCAN+rVV10": 19.6, "r²SCAN": 20.2, "PBEsol": 20.4, "LDA": 19.3}, "static_permittivity_normal_to_the_film": {"r²SCAN+rVV10": 22.9, "r²SCAN": 23.7, "PBEsol": 24.0, "LDA": 22.7}, "static_permittivity's_principal_values": {"r²SCAN+rVV10": [15.6, 20.1, 23.1], "r²SCAN": [16.0, 20.8, 23.9], "PBEsol": [16.4, 20.7, 24.1], "LDA": [15.6, 19.7, 22.7]}, "mean_optical_permittivity": {"r²SCAN+rVV10": 4.81, "r²SCAN": 4.78, "PBEsol": 5.22, "LDA": 5.25}, "gap_eV": {"r²SCAN+rVV10": 3.32, "r²SCAN": 3.32, "PBEsol": 2.93, "LDA": 2.93, "HSE06": 4.59}, "lattice_constants_A": {"r²SCAN+rVV10": [5.316, 5.077, 5.077], "r²SCAN": [5.343, 5.09, 5.089], "PBEsol": [5.312, 5.077, 5.078], "LDA": [5.259, 5.036, 5.036]}, "what_explains_them_in_r²SCAN+rVV10": {"angles_deg": [90.0, 99.6, 90.0], "volume_per_cation_site_A3": 33.78, "density_g_per_cm3": 9.544, "by_element": {"Ti": {"coordination": 5.8, "bond_A": 2.008, "bader_charge_e": 2.35, "mean_born_charge_e": 5.12, "shift_against_O_pm_per_MV_per_cm": 1.01}, "Hf": {"coordination": 6.7, "bond_A": 2.119, "bader_charge_e": 2.72, "mean_born_charge_e": 5.19, "shift_against_O_pm_per_MV_per_cm": 0.61}, "O": {"coordination": 3.4, "bond_A": 2.106, "bader_charge_e": -1.34, "mean_born_charge_e": -2.59}}, "mean_stress_in_the_plane_GPa": -0.3, "effective_polar_frequency_per_cm": 335, "ions'_part_of_the_permittivity_33": {"linear": 18.0, "between fields of ±1 MV/cm": 18.0}}}}, "changes": {"from": "HfO2 with Ti on 12.5% of the cation sites, as a (001) film at 0% biaxial strain", "the polar phase's static permittivity normal to the film": {"r²SCAN+rVV10": 7.1, "PBEsol": 6.7, "LDA": 5.0, "methods_agree_on_the_sign": "yes"}, "the polar phase's e33, in C/m²": {"r²SCAN+rVV10": -1.24, "PBEsol": -1.01, "LDA": -1.15, "methods_agree_on_the_sign": "yes"}, "the polar phase's d33 with its plane clamped, in pm/V": {"r²SCAN+rVV10": -3.99, "PBEsol": -3.38, "LDA": -4.24, "methods_agree_on_the_sign": "yes"}, "the tetragonal phase's static permittivity normal to the film, with its fourfold axis in the film's plane": {"r²SCAN+rVV10": -13.7, "r²SCAN": -15.2, "PBEsol": -14.9, "LDA": -7.4, "methods_agree_on_the_sign": "yes", "note": "In at least one method the other case's tetragonal cell is far from its pure phase."}}, "r²SCAN+rVV10_structure_of_the_polar_phase": {"cell_A": [[10.633, 0.0, 0.0], [0.0, 10.154, 0.0], [0.065, -0.097, 9.955]], "fractional_positions": {"Ti": "0.9726 0.0030 0.9926; 0.7770 0.4972 0.7415; 0.4711 0.5006 0.4886; 0.5235 0.2520 0.2568", "Hf": "0.9824 0.9916 0.5028; 0.0150 0.7625 0.7574; 0.0184 0.7610 0.2477; 0.9816 0.4915 0.9970; 0.9892 0.4965 0.4990; 0.0153 0.2584 0.7486; 0.0117 0.2548 0.2495; 0.7610 0.9894 0.7508; 0.7678 0.9944 0.2469; 0.7342 0.7501 0.9940; 0.7358 0.7549 0.4983; 0.7668 0.4936 0.2533; 0.7303 0.2620 0.0032; 0.7360 0.2608 0.5055; 0.4895 0.9941 0.9971; 0.4864 0.9937 0.5030; 0.5106 0.7469 0.7455; 0.5186 0.7586 0.2494; 0.4818 0.4851 0.0119; 0.5171 0.2611 0.7520; 0.2658 0.9930 0.7553; 0.2692 0.9920 0.2482; 0.2377 0.7535 0.0012; 0.2329 0.7603 0.5025; 0.2688 0.4927 0.7504; 0.2607 0.4877 0.2527; 0.2352 0.2523 0.0000; 0.2357 0.2545 0.4973", "O": "0.8575 0.8581 0.8741; 0.8865 0.8555 0.6249; 0.8612 0.8570 0.3725; 0.9017 0.8708 0.1205; 0.9304 0.5937 0.8231; 0.8172 0.5896 0.5760; 0.9321 0.5949 0.3253; 0.8189 0.5931 0.0778; 0.8536 0.3634 0.8696; 0.8990 0.3625 0.6225; 0.8597 0.3590 0.3746; 0.8870 0.3554 0.1223; 0.9296 0.0916 0.8275; 0.8179 0.0941 0.5798; 0.9291 0.0936 0.3283; 0.8182 0.0937 0.0708; 0.6080 0.8777 0.8721; 0.6363 0.8851 0.6230; 0.6133 0.8967 0.3727; 0.6470 0.8868 0.1218; 0.6844 0.6404 0.8149; 0.5635 0.6440 0.5650; 0.6820 0.6585 0.3227; 0.5696 0.6535 0.0738; 0.6003 0.3778 0.8942; 0.6624 0.3818 0.6533; 0.5993 0.3892 0.3949; 0.6361 0.3911 0.1405; 0.6754 0.1457 0.8372; 0.5730 0.1551 0.5788; 0.6810 0.1635 0.3225; 0.5676 0.1560 0.0905; 0.3601 0.8575 0.8759; 0.3882 0.8577 0.6259; 0.3644 0.8625 0.3755; 0.3999 0.8614 0.1247; 0.4302 0.5912 0.8330; 0.3199 0.5969 0.5756; 0.4308 0.5930 0.3261; 0.3165 0.5887 0.0792; 0.3572 0.3564 0.8786; 0.4031 0.3717 0.6261; 0.3537 0.3693 0.3845; 0.3906 0.3487 0.1368; 0.4317 0.0931 0.8245; 0.3202 0.0934 0.5756; 0.4355 0.1088 0.3271; 0.3175 0.0869 0.0690; 0.1044 0.8973 0.8905; 0.1363 0.8938 0.6337; 0.1122 0.8932 0.3814; 0.1556 0.8744 0.1393; 0.1807 0.6597 0.8227; 0.0685 0.6601 0.5780; 0.1801 0.6541 0.3303; 0.0684 0.6522 0.0735; 0.1093 0.3916 0.8745; 0.1459 0.3899 0.6245; 0.1075 0.3881 0.3741; 0.1365 0.3827 0.1249; 0.1809 0.1590 0.8212; 0.0682 0.1564 0.5726; 0.1813 0.1573 0.3190; 0.0635 0.1407 0.0703"}}, "notes_on_the_results": {"doubts": ["The polar phase's softest strain has a modulus of 39 GPa in r²SCAN+rVV10, 35 GPa in PBEsol and 58 GPa in LDA, so the constants d that involve it are uncertain.", "In every method the tetragonal cell has distorted with the cell's own period, and only 14 to 36% of the Hf and Zr that could have eight bonds keep them. That can halve its permittivity."]}, "run_times": ["one phase's search with PET-MAD, and its r²SCAN+rVV10 relaxations in our DFT code, 6 runs (96 atoms): 248 to 1,332 s each on 4 vCPUs (AMD EPYC).", "one phase's r²SCAN+rVV10 relaxations in our DFT code as a clamped film, with starts and steps from PET-MAD, 3 runs (96 atoms): 192 to 410 s each on 8 vCPUs (Intel Xeon).", "r²SCAN+rVV10 relaxations and responses to fields and strains, for 3 phases, in our DFT code (96 atoms): 5,175 s on 16 vCPUs (AMD EPYC).", "the phases relaxed again in r²SCAN, in our DFT code, with steps from PET-MAD (96 atoms): 543 s on 8 vCPUs (Intel Xeon).", "r²SCAN relaxations and responses to fields and strains, for 2 phases, in our DFT code (96 atoms): 1,118 s on 16 vCPUs (AMD EPYC).", "the phases relaxed again in PBEsol, in our DFT code, with steps from PET-MAD (96 atoms): 164 s on 8 vCPUs (Intel Xeon).", "PBEsol relaxations and responses to fields and strains, for 3 phases, in our DFT code (96 atoms): 2,032 s on 16 vCPUs (AMD EPYC).", "the phases relaxed again in LDA, in our DFT code, with steps from PET-MAD (96 atoms): 552 s on 8 vCPUs (Intel Xeon).", "LDA relaxations and responses to fields and strains, for 3 phases, in our DFT code (96 atoms): 2,446 s on 16 vCPUs (Intel Xeon).", "HSE06 single points in our DFT code, with a search for lower electronic states (96 atoms): 29 s on one H100."]}